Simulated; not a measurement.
{"formula": "CaSbF5", "space_group": "C2/c", "property": "effective masses", "method": {"name": "r²SCAN without spin–orbit coupling or phonons, as the bare bands' conductivity masses, averaged over each edge's carriers at 300 K", "program": "The DFT code and BoltzTraP2 26.3.1", "known_error": "We have no test on bands as narrow as its holes', whose masses depend strongly on the functional, and whose real carriers often hop as small polarons, while in our tests the electrons' masses of 12 semiconductors were 8% off HSE06's."}, "notes": ["A carrier's mass is the harmonic mean over directions.", "The distance to the next band is the least at one k-point, among the states within 0.1 eV of the edge.", "Spin–orbit coupling on its heavy atoms can change the masses markedly.", "Values are capped at 50 mₑ. A heavier mass is only rough, and the interpolation's noise can make it far too light.", "Coordinates of k are in the reciprocal axes of the conventional cell.", "The remaining notes are on the crystal's structure and ground state.", "The gap of a halide in r²SCAN is typically 25 to 35% too narrow, by our tests."], "structure": {"cell": {"a": 9.031, "b": 7.194, "c": 8.347, "beta": 112.05}, "sites": [["Ca", "4a", 0, 0, 0], ["Sb", "4e", 0, 0.4989, 0.25], ["F", "4e", 0, 0.0827, 0.25], ["F", "8f", 0.0348, 0.3127, 0.5942], ["F", "8f", 0.2348, 0.4404, 0.8953]], "relaxed_in": "r²SCAN", "starting_structure": "a calculated one from the Alexandria database"}, "values": {"electron_mass_mₑ": 2.8, "electron_masses_by_direction_mₑ": {"along c": 1.6, "along b": 2.3, "normal to the bc plane": "over 50"}, "electron_density_of_states_mass_mₑ": 5.6, "effective_density_of_conduction_states_at_300_K_per_cm3": 3.3e+20, "conduction_bottom_at": "zone-boundary point k = (1, 0, 0)", "distance_to_the_next_conduction_band_eV": 0.67, "hole_mass_mₑ": 5.4, "hole_masses_by_direction_mₑ": {"at 3° from [101]": 3.3, "along b": 7.9, "at 2° from [10−1]": 8.2}, "hole_density_of_states_mass_mₑ": 4.9, "effective_density_of_valence_states_at_300_K_per_cm3": 2.7e+20, "valence_top_at": "Γ", "distance_to_the_next_valence_band_eV": 0.08}, "ground_state": {"method": "r²SCAN", "program": "dft", "energy_above_hull_meV_per_atom": 80, "magnetic_order": "none"}, "notes_on_the_results": {"notes": ["The conduction band comes within 0.02 eV of its bottom at Γ too.", "Electrons, whose edge lies at the zone-boundary point k = (1, 0, 0): 1.63 mₑ along c, 2.27 along b and 68 normal to the bc plane, with a harmonic mean of 2.80. Their band comes within 0.02 eV of that edge at Γ, where the gap counts as direct. Their density-of-states mass, with all bands and valleys, is 5.57 mₑ. At the edge's own wavevector, the next band lies 0.97 eV higher. Among the states within 0.1 eV of the edge, that vertical distance falls to about 0.67 eV.", "The remaining notes are on the crystal's structure and ground state.", "Another structure of this formula, one from the Materials Project in space group Cmcm, lies 69 meV per atom below the crystal."]}, "run_times": {"this_property": ["r²SCAN single point with band energies, 5 runs (14 atoms, 45 k-points): from 8 s (bands at 70 k-points) to 24 s (bands at 320 k-points) on 16 vCPUs (AMD EPYC), summing to 83 s.", "BoltzTraP2, band interpolation and Boltzmann transport (14 atoms, 4 bands, 380 irreducible k-points): 7 s on 4 vCPUs (AMD EPYC).", "Together these used 23 vCPU-minutes."]}}